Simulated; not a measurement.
{"formula": "Si", "space_group": "Fd-3m", "property": "the bulk modulus, at the volume where the RPA's energy is least", "method": {"name": "the RPA on the bulk modulus, starting from the crystal as relaxed in r²SCAN", "program": "VASP 6.6.1; our DFT code", "by_quantity": ["bulk modulus: RPA"], "in_general": "Exact exchange plus correlation in the random-phase approximation (RPA), on r²SCAN's orbitals, at five volumes, without vibrations. The ground state's own method gives the curve's shape. Against measurements listed by Goldzak et al. (2022) and Levämäki et al. (2014), it missed on average by 2% for seven simple insulators, 4% for ten nonmagnetic transition metals and 7% for five soft metals. r²SCAN missed by 3, 8 and 6%. VASP gives the exchange and correlation energies, or our DFT code for a soft metal, and in a check the other repeats them. Our own scripts choose the cells, combine and extrapolate the runs, and fit the curve.", "caveats": ["The error is judged from the energies' scatter and their changes with the settings, and from the error of the volume, on which a modulus depends steeply. It leaves out the RPA's own error."]}, "notes": ["VASP calculated the energy by the RPA, with exact exchange, on r²SCAN's orbitals, at 16.52, 18.25, 20.17, 22.29 and 24.64 Å³ per atom.", "The error is judged from the energies' scatter and their changes with the settings, and from the error of the volume, on which a modulus depends steeply. It leaves out the RPA's own error. The calculations went as far as 125 k-points."], "structure": {"origin_choice": 2, "cell": {"a": 5.444}, "sites": [["Si", "8a", 0.125, 0.125, 0.125]], "relaxed_in": "r²SCAN", "starting_structure": "a measured one from the Crystallography Open Database"}, "values": {"bulk_modulus_by_the_RPA_in_GPa": 98}, "notes_on_the_results": {"notes": ["Bulk modulus by the RPA: 98 ± 4 GPa, at zero pressure and without vibrations. That is at 20.18 Å³ per atom, where its energy is least.", "From the same cells r²SCAN gives 97 GPa, at its own 20.17 Å³ per atom. The two methods' own moduli differ by no more than the error, so this doesn't settle which is the larger.", "At those volumes the RPA's energy lies 289, 68, 0, 60 and 211 meV per atom above the lowest of them, and r²SCAN's figures are 281, 65, 0, 57 and 209.", "r²SCAN's curve is scaled and tilted to fit the RPA's energies, which scatter about it by 1.9 meV per atom. The symmetry is kept, so nothing here tests whether the crystal is stable."], "on_the_method": {"uncertainty_of_the_calculation": {"bulk modulus": "3.6 GPa"}}}, "run_times": {"this_calculation": ["Our DFT code, r²SCAN relaxation in a fixed cell, 5 runs (2 atoms, 1,024 k-points, 1 step): 1 to 4 s each on 4 vCPUs, summing to 9 s."]}}